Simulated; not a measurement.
{"formula": "TiMnRhGa", "space_group": "I-4m2", "property": "relaxed structure and formation energy", "method": {"name": "r²SCAN", "program": "dft", "known_error": "On alloys and other crystals with few anions or none in our tests, it missed measured formation enthalpies by 0.05 eV per atom and volumes by 1.5% on average. Its competing phases and elements may have used any of our builds. Put on one zero, their energies agreed within 0.13 meV per atom in nine of ten, but about one magnetic run in fifty ended in another state."}, "notes": ["A learned potential took the relaxation's first steps, and DFT finished it. No distortion of lower symmetry was looked for, except any that an order of spins or orbitals brings, so the crystal may be unstable against one.", "The hull is built from a list of measured and predicted phases of these elements, in the same method. Most of those were relaxed by a learned potential and then loosely by DFT, which in a few left the potential's cell as it was.", "In our tests the cohesive energies of 22 transition metals missed by 0.4 eV per atom on average, and a compound carries its elements' errors in proportion.", "Our list of phases has no other structure of this formula, so none was compared.", "Its gap is called direct or indirect in the zone of the magnetic cell, which is 4 times as large as the crystal's primitive cell and folds its bands.", "r²SCAN can choose the wrong magnetic order, or give one to a crystal that really has none."], "caution": "Some of these results are doubtful; see the notes after them.", "structure": {"cell": {"a": 4.423, "c": 5.845}, "sites": [["Ti", "2a", 0, 0, 0], ["Mn", "2c", 0, 0.5, 0.25], ["Rh", "2d", 0, 0.5, 0.75], ["Ga", "2b", 0, 0, 0.5]], "relaxed_in": "r²SCAN", "before_relaxation": {"source": "a calculated one from the Open Quantum Materials Database", "space_group": "F-43m", "cell": {"a": 6.017}, "sites": [["Ti", "4a", 0, 0, 0], ["Mn", "4c", 0.25, 0.25, 0.25], ["Rh", "4d", 0.75, 0.75, 0.75], ["Ga", "4b", 0.5, 0.5, 0.5]]}}, "values": {"formation_energy_eV_per_atom": -0.592, "energy_above_hull_meV_per_atom": 28, "cohesive_energy_eV_per_atom": 4.64, "band_gap_eV": 0.18, "gap_is_direct": false, "least_direct_gap_eV": 0.2, "density_g_per_cm3": 8.0, "volume_Å3_per_atom": 14.29, "magnetic_order": "antiferromagnetic", "kind_of_order_is_decided_in_this_method": true, "net_moment_μB_per_formula_unit": 0.0, "dimensions_of_bonding": 3, "is_polar": false, "nearest_neighbours_Å": {"Mn–Ga": 2.65, "Ti–Mn": 2.65, "Ti–Rh": 2.65}, "neighbours": {"Ti": "4 Mn at 2.65 Å, 4 Rh at 2.65 Å and 6 Ga (2 at 2.92 and 4 at 3.13 Å)", "Mn": "4 Ti at 2.65 Å, 4 Ga at 2.65 Å and 6 Rh (2 at 2.92 and 4 at 3.13 Å)", "Rh": "4 Ti at 2.65 Å, 4 Ga at 2.65 Å and 6 Mn (2 at 2.92 and 4 at 3.13 Å)", "Ga": "4 Mn at 2.65 Å, 4 Rh at 2.65 Å and 6 Ti (2 at 2.92 and 4 at 3.13 Å)"}, "lowest_mixture_of_other_formulas": [{"formula": "Rh2TiGa", "space_group": "I4/mmm", "share_of_atoms": 0.455, "formation_energy_eV_per_atom": -0.951, "structure_is_from": "OQMD"}, {"formula": "Mn3Ga", "space_group": "I4/mmm", "share_of_atoms": 0.273, "formation_energy_eV_per_atom": -0.172, "structure_is_from": "the Materials Project"}, {"formula": "Ti4MnGa3", "space_group": "I4/mcm", "share_of_atoms": 0.182, "formation_energy_eV_per_atom": -0.485, "structure_is_from": "our own calculations"}, {"formula": "Ti2MnRh", "space_group": "P4/mmm", "share_of_atoms": 0.091, "formation_energy_eV_per_atom": -0.583, "structure_is_from": "OQMD"}], "energy_above_that_mixture_meV_per_atom": 28}, "notes_on_the_results": {"notes": ["The crystal's relaxation began in space group F-43m with 4 atoms in the primitive cell, and didn't keep that symmetry.", "The formation energy is relative to ω-Ti (lower in r²SCAN than its usual form), antiferromagnetic δ-Mn (lower in r²SCAN than its usual form), fcc Rh and α-Ga.", "Calculated moments can open a gap as narrow as this crystal's in one that is really a metal, as r²SCAN's do in TaSe₂, though a real gap may also be wider."]}, "run_times": {"relaxation_and_ground_state": ["The learned potential PET-OMat, first guess at the structure, which DFT may not use (4 atoms): 8 s on 4 vCPUs (AMD EPYC).", "r²SCAN single point (4 atoms, 6×6×6 k-mesh, spin-polarised): 8 s on 4 vCPUs (AMD EPYC).", "r²SCAN relaxation (4 atoms, 9×9×9 k-mesh, spin-polarised, 6 steps): 15 s on 4 vCPUs (AMD EPYC).", "r²SCAN relaxation, 3 runs (spin-polarised): from 15 s (4 atoms, 15×15×15 k-mesh, 5 steps) to 1.7 min (8 atoms, 2,048 k-points, 6 steps) on 16 vCPUs, summing to 2.3 min.", "r²SCAN single point, 6 runs (spin-polarised, light settings): from 8 s (4 atoms, 9×9×9 k-mesh) to 24 s (8 atoms, 512 k-points) on 4 vCPUs (AMD EPYC), summing to 93 s.", "r²SCAN single point, 4 runs (spin-polarised): from 11 s (16 atoms, 256 k-points, light settings) to 44 s (16 atoms, 1,024 k-points) on 16 vCPUs (AMD EPYC), summing to 98 s.", "r²SCAN single point with band energies, 3 runs (16 atoms, 1,024 k-points, spin-polarised): from 47 s (bands at 7 k-points) to 60 s (bands at 71 k-points) on 16 vCPUs (AMD EPYC), summing to 2.7 min.", "Together these used 1.9 vCPU-hours."]}}